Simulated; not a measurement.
{"formula": "Sc0.25In0.75NbO4", "space_group": "P2/c", "property": "random alloy", "of": {"alloy": "Sc1-xInxNbO4", "x": 0.75}, "method": {"name": "r²SCAN on a special quasirandom cell of 120 atoms, at 0 K and without the entropy of mixing; the gap is HSE06's without spin–orbit coupling, self-consistent on one k-point, plus what a dense mesh adds in the end members, and with degenerate band edges averaged", "program": "The DFT code, and icet 4.0 for the arrangement", "known_error": "In our tests on 35 oxides of early transition metals to which it gave over 4 eV, HSE06's gap was always wider than the measured one, mostly an edge of absorption, by 1.0 eV on average; in 15 alloys, mostly of tetrahedral semiconductors, its bowing was 0.2 eV off on average."}, "notes": ["A point with no name holds a band edge of an end member, and in the alloy may lie on a valley's slope.", "In our tests two codes' mixing energies differed by up to 1.3 meV per atom, which here would be 0.04 eV in the interaction parameter.", "The distances are means over each shared site's 6 nearest atoms.", "Our list of phases has no other structure of this formula, so none was compared.", "Coordinates of k are in the reciprocal axes of the conventional cell."], "values": {"band_gap_eV": 4.88, "band_gap_with_spin_orbit_eV": 4.88, "gap_type": "indirect", "valence_top_at": "near k = (0.31, 0, −0.26)", "conduction_bottom_at": "near k = (0.16, 0, 0.49)", "least_direct_gap_eV": 5.02, "gaps_to_the_conduction_edge_at_other_points_eV": {"zone-boundary point k = (0, 0.5, 0)": 4.91, "near k = (0.04, 0.5, −0.13)": 4.92, "near k = (0.23, 0, −0.4)": 5.02, "near k = (0.07, 0, −0.35)": 5.05, "near k = (0, 0.5, 0.33)": 5.07, "Γ": 5.1, "near k = (0.44, 0, 0.47)": 5.28, "near k = (0.49, 0.5, 0.25)": 5.39}, "bowing_at_this_x_eV": 0.62, "end_members_gaps_in_this_structure_eV": {"ScNbO4": 5.13, "InNbO4": 4.81}, "mixing_energy_meV_per_atom": 1.9, "interaction_parameter_eV_per_shared_site": 0.06, "formation_energy_eV_per_atom": -2.721, "density_g_per_cm3": 5.87, "volume_Å3_per_atom": 11.98, "volume_above_vegards_law_percent": 0.0, "mean_nearest_neighbour_distances_Å": {"Sc–O": 2.13, "In–O": 2.17}}, "structure": {"cell": {"a": 4.851, "b": 5.77, "c": 5.138, "beta": 91.03}, "sites": [[{"Sc": 0.25, "In": 0.75}, "2e", 0, 0.182, 0.25], ["Nb", "2f", 0.5, 0.68, 0.25], ["O", "4g", 0.2394, 0.1176, 0.5971], ["O", "4g", 0.2842, 0.3965, 0.0615]], "relaxed_in": "r²SCAN", "starting_structure": "one between the relaxed ScNbO4 and InNbO4, both begun in the structure of ScNbO4, which is a calculated one from the Materials Project"}, "ground_state": {"method": "r²SCAN", "program": "dft", "energy_above_hull_meV_per_atom": 2}, "notes_on_the_results": {"notes": ["The bowing is of the gap from near k = (0.31, 0, −0.26) to near k = (0.16, 0, 0.49), which is 5.58 eV in ScNbO4 and 4.81 in InNbO4.", "The structure is the supercell's average, in ScNbO4's symmetry, and the atoms lie up to 0.05 Å from its sites. A learned potential took the relaxation's first steps, and DFT finished it.", "The formation energy is relative to tetragonal In, hcp Sc (ferromagnetic in r²SCAN, unlike the real metal; the moments lower it by about 40 meV per atom), bcc Nb and O₂ molecules."]}, "run_times": {"this_property": ["r²SCAN single point, 7 runs (12 atoms): from 6 s (80 k-points) to 13 s (256 k-points) on 4 vCPUs, summing to 67 s.", "r²SCAN relaxation, 4 runs (12 atoms): from 8 s (48 k-points, 2 steps) to 13 s (72 k-points, 7 steps) on 4 vCPUs, summing to 43 s.", "r²SCAN relaxation (120 atoms, 2×2×2 k-mesh, 5 steps): 77 s on 16 vCPUs (AMD EPYC).", "r²SCAN single point with band energies, 7 runs (12 atoms): from 5 s (10 k-points, bands at 13 k-points) to 14 s (72 k-points, bands at 31 k-points) on 4 vCPUs, summing to 64 s.", "r²SCAN single point with band energies, 2 runs: 8 s (12 atoms, 72 k-points, bands at 149 k-points) and 59 s (120 atoms, 1 k-point, bands at 14 k-points) on 16 vCPUs (AMD EPYC).", "The learned potential PET-MAD, first guess at the structure, which DFT may not use (12 atoms): 18 s on 4 vCPUs (AMD EPYC).", "The learned potential PET-MAD, relaxations of the shaken end members, with the choice of their supercell (120 atoms): 76 s on 4 vCPUs (AMD EPYC).", "HSE06 single point with band energies, 4 runs (12 atoms, bands at 13 k-points): from 16 s (36 k-points) to 30 s (10 k-points) on 16 vCPUs (AMD EPYC), summing to 98 s.", "icet and the learned potential PET-MAD, search for a special quasirandom structure, and its relaxation to start DFT from (120 atoms): 64 s on 4 vCPUs (AMD EPYC).", "r²SCAN+SOC single point with band energies, 2 runs (12 atoms, 10 k-points, bands at 13 k-points): 10 to 11 s each on 4 vCPUs (AMD EPYC).", "HSE06 single point with unfolded bands (120 atoms, 1 k-point, bands at 13 k-points): 80 min on 16 vCPUs (AMD EPYC).", "Together these used 23 vCPU-hours.", "Its runs, timed or not, include those on its pure end members."]}}